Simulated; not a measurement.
{"formula": "Ba3BP3O12", "space_group": "Ibca", "property": "spin–orbit splittings at the band edges", "method": {"name": "r²SCAN with spin–orbit coupling", "program": "dft", "known_error": "In our tests on 11 semiconductors with no atom heavier than tellurium, r²SCAN's split-off energies were typically 5% under the measured ones (in Carrier and Wei, arXiv:cond-mat/0403409), while its gaps are usually too narrow, and its spin splittings have had only one test against measurement (Sakano et al., arXiv:1205.3005)."}, "notes": ["The bands, and so the gap, were made self-consistent with spin–orbit coupling, with no atom moved.", "The crystal has an inversion, which with time reversal keeps every level twofold, so no band's spins are split.", "Coordinates of k are in the reciprocal axes of the conventional cell.", "The remaining notes are on the crystal's structure and ground state.", "The gap in r²SCAN is typically 20 to 30% too narrow, by our tests."], "values": {"r²SCAN_gap_without_the_coupling_eV": 5.8, "r²SCAN_gap_with_the_coupling_eV": 5.8, "valence_top_at": "zone-boundary point k = (0, 0, 1)", "conduction_bottom_at": "Γ", "valence_spin_splitting_meV": 0, "valence_spin_splitting_coefficient_α_eV_Å": 0, "conduction_spin_splitting_meV": 0, "conduction_spin_splitting_coefficient_α_eV_Å": 0}, "structure": {"cell": {"a": 7.094, "b": 14.318, "c": 22.33}, "sites": [["Ba", "8d", 0.25, 0.0676, 0], ["Ba", "16f", 0.1496, 0.1133, 0.3238], ["B", "8e", 0, 0.25, 0.0833], ["P", "8d", 0.25, 0.3226, 0], ["P", "16f", 0.1624, 0.1231, 0.1597], ["O", "16f", -0.0014, 0.1645, 0.1177], ["O", "16f", 0.0516, 0.0752, 0.2095], ["O", "16f", 0.0982, 0.1175, 0.4719], ["O", "16f", 0.1714, 0.2502, 0.5463], ["O", "16f", 0.2078, 0.2002, 0.8185], ["O", "16f", 0.2284, 0.0516, 0.878]], "relaxed_in": "r²SCAN", "starting_structure": "a measured one from the Crystallography Open Database"}, "ground_state": {"method": "r²SCAN", "program": "dft", "energy_above_hull_meV_per_atom": 3, "magnetic_order": "none"}, "notes_on_the_results": {"notes": ["Without the coupling, neither edge is a threefold level that lies clear of the other bands, so no split-off energy is given."]}, "run_times": {"this_property": ["r²SCAN+SOC single point with band energies (76 atoms, 12 k-points, with a search for the band edges over many further k-points): 2.9 min on 16 vCPUs (AMD EPYC)."]}}